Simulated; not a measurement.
{"material": "amorphous Ge₄₄Sb₂₁S₂₃Se₁₂", "nominal_atomic_percent": {"Ge": 44.0, "S": 23.0, "Sb": 21.0, "Se": 12.0}, "how_its_cells_were_made": "A learned potential (a NEP) cooled 6 melts of about 100 atoms (starting temperature 1200 K) at 0.7 K/ps, under 0.3 GPa, and another, PET-MAD, annealed them. VASP, in r²SCAN+rVV10 without spin, then relaxed each glass's atoms and volume at 0 K. The melts were cooled under a load, which was chosen to bring six trial glasses near their measured densities. So fast a quench leaves more disorder than a real glass has, and the composition may really crystallise or unmix.", "cell": "Number 6 of 6. One cell's values scatter about the glass's.", "atoms_in_the_cell": {"Ge": 45, "S": 24, "Sb": 22, "Se": 12}, "structure": {"method": "A learned potential's quench, last relaxed in r²SCAN+rVV10 by our DFT code.", "cubic_cell_side_angstrom": 13.856, "positions_angstrom": {"Ge": [[5.47, 7.28, 5.1], [6.45, 9.31, 1.87], [1.68, 11.05, 4.73], [5.12, 11.02, 7.99], [9.05, 5.0, 4.77], [4.43, 0.81, 2.2], [2.76, 4.42, 6.31], [2.98, 11.11, 9.31], [11.69, 13.22, 3.89], [12.39, 2.53, 2.38], [5.19, 8.55, 7.28], [5.27, 11.42, 4.75], [6.61, 4.97, 5.29], [9.86, 5.63, 2.55], [8.55, 5.13, 0.43], [8.17, 2.66, 12.92], [11.55, 8.03, 10.21], [8.6, 12.94, 13.51], [4.81, 13.1, 6.52], [7.94, 13.54, 10.09], [2.58, 3.59, 13.12], [7.63, 10.74, 5.52], [5.94, 11.65, 2.41], [2.29, 12.91, 6.35], [10.71, 0.41, 13.71], [12.96, 12.0, 2.16], [12.99, 13.33, 0.13], [8.81, 10.76, 12.3], [12.05, 4.94, 6.51], [12.23, 4.97, 2.35], [10.0, 5.1, 10.77], [5.71, 3.32, 13.47], [8.45, 9.14, 0.34], [0.78, 2.75, 7.07], [0.93, 7.4, 4.09], [5.32, 6.87, 13.21], [12.36, 9.62, 2.52], [3.76, 4.96, 2.54], [8.95, 10.63, 8.49], [10.42, 13.7, 10.28], [9.25, 13.03, 3.86], [7.71, 13.24, 1.92], [9.66, 2.73, 7.74], [13.2, 6.32, 9.54], [3.22, 6.33, 4.6]], "S": [[7.21, 0.43, 12.15], [4.61, 8.42, 1.0], [6.73, 1.41, 1.87], [13.4, 6.66, 7.34], [3.61, 9.89, 4.36], [10.75, 1.56, 11.78], [2.88, 8.14, 7.26], [0.38, 8.33, 2.07], [5.76, 4.73, 1.52], [1.31, 12.28, 8.26], [7.77, 7.17, 13.21], [7.05, 8.03, 3.65], [2.19, 5.1, 0.95], [6.74, 4.64, 7.53], [0.4, 9.19, 5.49], [1.27, 11.82, 2.64], [10.17, 6.27, 6.19], [13.39, 5.51, 4.3], [1.21, 0.9, 5.56], [9.23, 10.7, 3.77], [9.49, 7.12, 10.02], [3.95, 1.85, 0.03], [10.37, 1.89, 1.54], [12.29, 11.93, 5.65]], "Sb": [[11.65, 9.63, 5.09], [6.91, 11.05, 10.15], [5.82, 6.82, 9.3], [4.42, 10.77, 12.71], [13.8, 1.21, 10.35], [1.65, 6.71, 10.92], [5.71, 2.38, 4.93], [7.43, 1.0, 7.83], [12.3, 1.75, 4.95], [10.6, 7.96, 1.47], [11.6, 10.29, 8.86], [0.55, 1.49, 1.05], [4.78, 3.07, 7.54], [1.07, 9.46, 10.3], [1.63, 9.91, 13.08], [9.03, 12.77, 6.75], [3.09, 6.06, 8.51], [12.84, 6.49, 0.15], [0.02, 3.17, 12.58], [11.68, 0.74, 8.13], [0.46, 12.32, 11.89], [11.42, 11.47, 11.46]], "Se": [[8.25, 8.91, 6.96], [12.02, 8.74, 12.43], [9.58, 2.58, 5.11], [8.03, 3.82, 10.68], [3.68, 12.7, 11.03], [1.97, 2.25, 9.17], [4.14, 12.35, 1.03], [4.62, 8.31, 11.13], [3.37, 2.87, 3.76], [11.97, 4.25, 9.66], [10.75, 4.94, 13.06], [4.31, 4.21, 11.63]]}}, "density": {"method": "The volume that VASP's r²SCAN+rVV10 gave after the learned potential's quench.", "known_error": "It was about 4% under the measured density in 32 chalcogenide glasses and films.", "g_per_cm3": 4.78}, "thermal_conductivity": {"method": "Calculated by the harmonic theory of Allen and Feldman, in r²SCAN+rVV10 without spin, by our plane-wave PAW DFT code. That relaxed the cell's atoms again at its volume, to 0.003 eV/Å, and found its force constants by perturbation theory, at 300 eV and Γ. They were interpolated to 4×4×4 wavevectors. The long-ranged forces of the Born charges are left out in this cell, where the filled and empty levels at that k-point, which may be a defect's, lie within 0.5 eV, and the levels there are smeared by 0.05 eV. A mode's diffusivity sums its couplings to the others by the heat flux, and we gave that sum's delta function a Gaussian's standard deviation of 0.46 meV, which is four spacings of the lower half of the modes. The modes have Bose–Einstein statistics, and the structure is frozen at every temperature. Anharmonicity, the long free paths of sound waves, any electrons' heat and a film's interfaces are left out.", "known_error": "It usually reads low, and it failed its check on changes. For about 35 chalcogenide glasses and films at room temperature, it gave a median of about 0.75 of the measured value, and 0.6 to 1.15 for eight in ten. Most bulk selenides read about 0.7, as did Ge₂Sb₂Te₅, the best-measured film, while one laboratory's films and two Te-rich glasses mostly read high. It followed the changes among bulk Ge–Ga–Se glasses, but among like tellurides it did worse than assuming none. Other temperatures are unchecked, and many such glasses soften or crystallise below 600 K.", "at_300_k_w_per_m_k": 0.212, "along_x_y_and_z_at_300_k_w_per_m_k": [0.199, 0.22, 0.216], "by_temperature_w_per_m_k": {"100 K": 0.186, "150 K": 0.201, "200 K": 0.207, "250 K": 0.21, "300 K": 0.212, "400 K": 0.214, "500 K": 0.215, "600 K": 0.215}}, "run_times": ["r²SCAN+rVV10 relaxation, perturbation theory and Allen–Feldman sums in our DFT code (103 atoms): 830 s on 16 vCPUs (AMD EPYC)."]}